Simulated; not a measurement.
{"formula": "MgCuAl", "space_group": "Imma", "property": "relaxed structure and formation energy", "method": {"name": "r²SCAN", "program": "dft", "known_error": "On alloys and other crystals with few anions or none in our tests, it missed measured formation enthalpies by 0.05 eV per atom and volumes by 1.5% on average. Its competing phases and elements may have used any of our builds. Put on one zero, their energies agreed within 0.13 meV per atom in nine of ten, but about one magnetic run in fifty ended in another state."}, "notes": ["A learned potential took the relaxation's first steps, and DFT finished it. No distortion of lower symmetry was looked for, except any that an order of spins or orbitals brings, so the crystal may be unstable against one.", "The hull is built from a list of measured and predicted phases of these elements, in the same method. Most of those were relaxed by a learned potential and then loosely by DFT, which in a few left the potential's cell as it was.", "In our tests the cohesive energies of 22 transition metals missed by 0.4 eV per atom on average, and a compound carries its elements' errors in proportion.", "The states at the Fermi level are averaged over about 0.1 eV.", "The formation energy is relative to hcp Mg, fcc Cu and fcc Al."], "structure": {"cell": {"a": 5.126, "b": 5.21, "c": 6.992}, "sites": [["Mg", "4e", 0, 0.25, 0.6184], ["Cu", "4c", 0.25, 0.25, 0.25], ["Al", "4a", 0, 0, 0]], "relaxed_in": "r²SCAN", "before_relaxation": {"source": "a calculated one from the Open Quantum Materials Database", "space_group": "Imma", "cell": {"a": 5.169, "b": 5.232, "c": 7.026}, "sites": [["Mg", "4e", 0, 0.25, 0.619], ["Cu", "4c", 0.25, 0.25, 0.25], ["Al", "4a", 0, 0, 0]]}}, "values": {"formation_energy_eV_per_atom": -0.205, "energy_above_hull_meV_per_atom": 9, "cohesive_energy_eV_per_atom": 3.27, "band_gap_eV": 0.0, "states_at_fermi_level_per_eV_per_atom": 0.2, "unenhanced_sommerfeld_coefficient_mJ_per_K2_per_mol_of_atoms": 0.46, "density_g_per_cm3": 4.09, "volume_Å3_per_atom": 15.56, "magnetic_order": "none", "dimensions_of_bonding": 3, "is_polar": false, "nearest_neighbours_Å": {"Cu–Al": 2.53, "Mg–Cu": 2.88}, "neighbours": {"Mg": "6 Cu (2 at 2.88 and 4 at 3.05 Å), 6 Al (2 at 2.97 and 4 at 2.99 Å) and 4 Mg (2 at 3.09 and 2 at 3.16 Å)", "Cu": "4 Al at 2.53 Å, 2 Cu at 2.56 Å and 6 Mg (2 at 2.88 and 4 at 3.05 Å) [icosahedron]", "Al": "4 Cu at 2.53 Å, 2 Al at 2.60 Å and 6 Mg (2 at 2.97 and 4 at 2.99 Å) [icosahedron]"}, "lowest_mixture_of_other_formulas": [{"formula": "Mg3Cu2Al", "space_group": "Fd-3m", "share_of_atoms": 0.421, "formation_energy_eV_per_atom": -0.192, "structure_is_by_analogy": true}, {"formula": "MgCuAl2", "space_group": "Cmcm", "share_of_atoms": 0.351, "formation_energy_eV_per_atom": -0.192, "structure_is_from": "the Materials Project"}, {"formula": "Mg2Cu6Al5", "space_group": "Pm-3", "share_of_atoms": 0.228, "formation_energy_eV_per_atom": -0.255, "structure_is_from": "the Materials Project"}], "energy_above_that_mixture_meV_per_atom": 1}, "notes_on_the_results": {"notes": ["The crystal lies 9 meV per atom above another structure of this formula, one from our own calculations in space group Cmcm. That structure has a formation energy of −0.215 eV per atom and 15.5 Å³ per atom, and is listed with 12 atoms in its primitive cell. On its own mesh of k-points, that structure's gap is zero in r²SCAN.", "The relaxed crystal is itself among the listed phases, one from OQMD.", "No lower state came from starting with parallel spins."]}, "run_times": {"relaxation_and_ground_state": ["The learned potential PET-MAD, first guess at the structure, which DFT may not use (6 atoms): 10 s on 4 vCPUs (Intel Xeon).", "r²SCAN single point, 5 runs (6 atoms): from 5 s (7×7×7 k-mesh, light settings) to 13 s (10×10×10 k-mesh) on 4 vCPUs (AMD EPYC), summing to 43 s.", "r²SCAN relaxation (6 atoms, 432 k-points, 5 steps): 11 s on 4 vCPUs (AMD EPYC).", "r²SCAN relaxation (6 atoms, 10×10×10 k-mesh, 5 steps): 12 s on 16 vCPUs (AMD EPYC).", "r²SCAN single point with band energies (6 atoms, 8×8×8 k-mesh, bands at 371 k-points): 7 s on 16 vCPUs (AMD EPYC).", "Together these used 9.3 vCPU-minutes."]}}